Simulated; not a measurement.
{"formula": "Tl2Ti2O7", "space_group": "C2/m", "property": "effective masses", "method": {"name": "r²SCAN without spin–orbit coupling or phonons, as the bare bands' conductivity masses, averaged over each edge's carriers at 300 K", "program": "The DFT code and BoltzTraP2 26.3.1", "known_error": "In our tests against HSE06 with spin–orbit coupling, r²SCAN's mean masses were 8% off for the electrons of 12 semiconductors and 13% off for the holes of nine, which were mostly too light."}, "notes": ["A carrier's mass is the harmonic mean over directions.", "The distance to the next band is the least at one k-point, among the states within 0.1 eV of the edge.", "Coordinates of k are in the reciprocal axes of the conventional cell.", "The remaining notes are on the crystal's structure and ground state.", "The gap in r²SCAN is typically 20 to 30% too narrow, by our tests."], "structure": {"cell": {"a": 6.656, "b": 9.317, "c": 5.272, "beta": 100.8}, "sites": [["Tl", "4g", 0, 0.309, 0], ["Ti", "4i", 0.2473, 0, 0.4038], ["O", "2c", 0, 0, 0.5], ["O", "4i", 0.4282, 0, 0.7189], ["O", "8j", 0.2345, 0.1658, 0.2134]], "relaxed_in": "r²SCAN", "starting_structure": "a calculated one, made by putting other elements into a structure from the Materials Project or the Crystallography Open Database and relaxing it with the learned potential PET-OMat"}, "values": {"electron_mass_mₑ": 0.81, "electron_masses_by_direction_mₑ": {"at 20° from a": 0.46, "at 20° from the normal to the ab plane": 1.3, "along b": 1.3}, "electron_density_of_states_mass_mₑ": 0.91, "effective_density_of_conduction_states_at_300_K_per_cm3": 2.2e+19, "conduction_bottom_at": "Γ", "distance_to_the_next_conduction_band_eV": 0.98, "hole_mass_mₑ": 1.8, "hole_masses_by_direction_mₑ": {"at 3° from [10−1]": 0.77, "along b": 3.7, "at 10° from [101]": 7.6}, "hole_density_of_states_mass_mₑ": 3.2, "effective_density_of_valence_states_at_300_K_per_cm3": 1.4e+20, "valence_top_at": "zone-boundary point k = (0, 1, 0)", "distance_to_the_next_valence_band_eV": 0.17}, "ground_state": {"method": "r²SCAN", "program": "dft", "energy_above_hull_meV_per_atom": 61, "magnetic_order": "none"}, "run_times": {"this_property": ["r²SCAN single point with band energies (11 atoms, 64 k-points, bands at 109 k-points): 18 s on 4 vCPUs (Intel Xeon).", "r²SCAN single point with band energies, 4 runs (11 atoms, 64 k-points): from 6 s (bands at 301 k-points) to 18 s (bands at 320 k-points) on 16 vCPUs, summing to 42 s.", "BoltzTraP2, band interpolation and Boltzmann transport (11 atoms, 4 bands, 637 irreducible k-points): 10 s on 4 vCPUs (Intel Xeon).", "Together these used 13 vCPU-minutes."]}}